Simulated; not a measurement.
{"formula": "C8H12N2NiO4S2", "space_group": "P2_1", "property": "refractive index and optical absorption", "method": {"name": "r²SCAN+rVV10 by independent particles, moved to HSE06's gap, without excitons, local fields, phonons or spin–orbit coupling", "program": "dft", "known_error": "We have no test on magnets, and in our tests on 54 other crystals with direct gaps over 1.2 eV, it missed the refractive index measured below the gap by 3% on average."}, "notes": ["In a magnet one shift for all transitions is crude, and those within an ion's own shell, which colour many such crystals, are missing. Local fields would lower the index and the absorption most for light polarised perpendicular to its layers. In our tests on four layered semiconductors, that index less the one within the layers was 0.2 to 0.6 too high, so a large birefringence may be half the real one, and a small one many times too small or of the wrong sign.", "The onsets share the error of HSE06's gap. In our tests on 44 magnetic insulators of 3d metals, HSE06 missed the measured gap, mostly an edge of absorption, by 0.7 eV on average, and was usually too wide.", "The remaining notes are on the crystal's structure and ground state.", "Without a U, the gap in r²SCAN+rVV10 of a compound with moments on an open d shell can be several times too narrow.", "r²SCAN+rVV10 can choose the wrong magnetic order, or give one to a crystal that really has none."], "caution": "The crystal's structure or ground state is in some doubt; see the notes after the results.", "values": {"refractive_index_at_long_wavelengths": 1.69, "electronic_permittivity": 2.85, "refractive_index_at_589_nm": 1.71, "refractive_index_at_589_nm_by_polarisation": {"at 38° from a": 1.66, "along b": 1.69, "at 39° from c": 1.77}, "birefringence_at_long_wavelengths": 0.108, "birefringence_at_589_nm": 0.114, "abbe_number": 48, "onset_of_direct_absorption_at_1_per_μm_eV": 5.29, "onset_above_band_gap_eV": 0.28, "onset_of_direct_absorption_at_10_per_μm_eV": 6.24, "direct_absorption_at_589_nm_per_μm": 0, "efficiency_of_an_ideal_solar_cell_0.5_μm_thick_by_direct_absorption_percent": 0.0}, "structure": {"cell": {"a": 5.864, "b": 9.956, "c": 9.74, "beta": 88.83}, "sites": [["N", "2a", 0.0302, 0, 0.1229], ["N", "2a", 0.2623, 0.0797, 0.7302], ["H", "2a", 0.1428, 0.2228, 0.3114], ["H", "2a", 0.0778, 0.4213, 0.8925], ["H", "2a", 0.1344, 0.27, 0.6752], ["H", "2a", 0.1553, 0.0394, 0.6603], ["H", "2a", 0.1311, 0.6981, 0.6133], ["H", "2a", 0.2053, 0.5725, 0.3912], ["H", "2a", 0.237, 0.8489, 0.2062], ["H", "2a", 0.2761, 0.5942, 0.8146], ["H", "2a", 0.362, 0.2702, 0.7938], ["H", "2a", 0.3637, 0.0119, 0.1972], ["H", "2a", 0.4185, 0.5072, 0.5005], ["H", "2a", 0.4576, 0.906, 0.7061], ["Ni", "2a", 0.1434, 0.038, 0.9271], ["C", "2a", 0.0012, 0.6532, 0.6802], ["C", "2a", 0.0703, 0.7404, 0.9161], ["C", "2a", 0.0948, 0.6182, 0.8223], ["C", "2a", 0.2062, 0.9562, 0.2172], ["C", "2a", 0.2936, 0.2219, 0.7028], ["C", "2a", 0.3863, 0.5322, 0.1481], ["C", "2a", 0.3874, 0.5688, 0.4103], ["C", "2a", 0.4856, 0.014, 0.7165], ["O", "2a", 0.064, 0.2339, 0.981], ["O", "2a", 0.1861, 0.8401, 0.8787], ["O", "2a", 0.1743, 0.5209, 0.1575], ["O", "2a", 0.4951, 0.0524, 0.9594], ["S", "2a", 0.0985, 0.9958, 0.3896], ["S", "2a", 0.4989, 0.7367, 0.4412]], "relaxed_in": "r²SCAN+rVV10", "starting_structure": "a measured one from the Crystallography Open Database"}, "ground_state": {"method": "r²SCAN+rVV10", "program": "dft", "energy_above_hull_meV_per_atom": 196, "magnetic_order": "ferromagnetic", "kind_of_order_is_decided_in_this_method": false}, "notes_on_the_results": {"notes": ["Every transition is moved up by 1.73 eV, which makes the least direct gap 5.11 eV, as in HSE06. The band gap in HSE06 is 5.01 eV, and without a phonon or the flip of a spin nothing is absorbed between the two.", "The transition across r²SCAN+rVV10's least direct gap, at Γ, is weak: its Kane energy 2|p|²/m is 0.01 eV, as a mean over polarisations. The first transition at that point whose mean Kane energy is 1 eV or more lies 1.72 eV higher.", "Some polarisation reaches 1 per μm at 5.26 eV, and at 5.39 eV all of them do, a spread of 0.12 eV. The first polarisation lies nearly perpendicular to the bc plane and the last at 10° from c, 85° apart.", "Up to 12 eV, the mean ε₂, smoothed, has peaks of 1.4 at 6.8 eV and 2.8 at 10.1 eV.", "The remaining notes are on the crystal's structure and ground state.", "Its volume ends 6% smaller than in the measured structure from which it began. The calculation leaves out thermal and zero-point expansion.", "The magnetic order is undecided, since the lowest states are too close to rank with confidence.", "The gap depends on the order: in r²SCAN+rVV10 and on the same k-points, another state, with opposed spins and no net moment, has a gap that is 0.07 eV wider."]}, "run_times": {"this_property": ["HSE06 single point with band energies (58 atoms, 16 k-points, bands at 4 k-points, spin-polarised): 89 s on 32 vCPUs (AMD EPYC).", "r²SCAN+rVV10 single point with independent-particle optics, 2 runs (58 atoms, 72 k-points, spin-polarised): 2.6 min (1 k-point for the optics, 91 empty bands) and 36 min (149 empty bands) on 16 vCPUs (AMD EPYC).", "Together these used 11 vCPU-hours."]}}